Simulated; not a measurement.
{"formula": "Ag2BeGeS4", "space_group": "I-4", "property": "point defect", "of": {"defect": "Al on Be's site"}, "method": {"name": "DD-RSH-CAM supercell at one k-point, with the atoms held where r²SCAN left them after a search in PBEsol, and corrected for its size", "program": "VASP 6.6.1, with our DFT code for the band gap and the permittivities, and pydefect 0.10.1 for the correction", "known_error": "Seventeen donors' levels were 0.19 eV from measured ones on average, but the six deeper than 0.1 eV were 0.4 off and the worst 1.7."}, "notes": ["Charges from +1 to −3 were calculated, in a supercell of 48 atoms whose images lie 10.2 Å apart. There, at one mean-value k-point, away from Γ, VASP relaxed 16 defect structures with PBEsol, and then, with r²SCAN, the best at each charge that the defect held. A relaxation stops, often at its first step in the second functional, once it is predicted to gain under 4 meV more in the first or 8 meV in the second, and that gain is counted. One that runs out of steps may have up to 50 meV left. The size correction (after Kumagai and Oba) uses a static permittivity of 8.9 to 9.1 by axis.", "Only the nearest neighbours are listed, so longer bonds may be left out.", "The remaining notes are on the crystal's structure and ground state.", "r²SCAN puts Cu's and Ag's filled d levels too high, so such a compound's gap is typically 0.6 to 1.1 eV too narrow, and can close."], "caution": "Some of these results are doubtful; see the notes after them.", "values": {"host_band_gap_eV": 3.14, "stable_charges": null, "transition_levels": [{"charges": "+1/-1", "above_valence_band_eV": null, "below_conduction_band_eV": null}]}, "structure": {"cell": {"a": 5.67, "c": 9.837}, "sites": [["Ag", "2a", 0, 0, 0], ["Ag", "2c", 0, 0.5, 0.25], ["Be", "2b", 0, 0, 0.5], ["Ge", "2d", 0, 0.5, 0.75], ["S", "8g", 0.194, 0.2426, 0.6193]], "relaxed_in": "r²SCAN", "starting_structure": "a calculated one, made by putting other elements into a structure from the Materials Project or the Crystallography Open Database and relaxing it with the learned potential PET-OMat"}, "ground_state": {"method": "r²SCAN", "program": "our DFT code", "energy_above_hull_meV_per_atom": 0, "magnetic_order": "none"}, "notes_on_the_results": {"notes": ["VASP then ran DD-RSH-CAM on six of the defect's structures and on the perfect cell, with the atoms held. Those are the states that were stable in r²SCAN or might become so, and the hybrid hasn't tested any other charge. The valence-band top is the perfect cell's highest level, moved by r²SCAN's step from its k-point to the true top, and the gap of 3.1 eV is DD-RSH-CAM's by our DFT code. DD-RSH-CAM's share of exact exchange falls from 100% at short range to 16% at long range, which is the inverse of the crystal's electronic permittivity, and is half way between at 0.4 Å.", "As the Fermi level rises through the gap, the defect's charge seems to go from +1 to −1. (+1/−1) isn't settled: at a charge of 0, the study in r²SCAN, with self-interaction taken out, traps its electron, and the hybrid binds it less than that study does, and by under 0.6 eV if at all, on a structure from that study. Whatever that state's energy, the charges +1 and −1 cross 2.84 eV above the valence-band top and 0.31 eV below the conduction-band bottom, so the donor level is at least that deep. The charge of −1 may not be stable at all, since the state at a charge of 0 may lie lower.", "Counting from the valence-band top, the study from r²SCAN's energies, in HSE06's gap of 2.7 eV, has (+1/0) at 2.16 eV; (0/−1) unsettled at 2.44 eV. That puts (+1/0) 0.50 eV below HSE06's conduction-band bottom. That study's energy at a charge of 0 isn't plain r²SCAN's, whose self-interaction tends to spread a carrier. The trapped electron's energy is taken from its orbital, as calculated in the same structure without that carrier. Not all of that study's levels are settled.", "At a charge of +1, it has 4 S at 2.24 Å, where Be had 4 S at 2.12 Å. At a charge of −1, it has 4 S at 2.12 to 2.28 Å, where Be had 4 S at 2.12 Å, and lies 0.4 Å off the site.", "With self-interaction taken out, the study in r²SCAN traps an electron 0.50 eV from the conduction-band bottom, at a charge of 0. Methods can differ by half an eV or more on such a carrier, even on one structure.", "At a charge of −3 at least one starting structure didn't settle, or rearranged the whole cell, and is left out.", "These further numbers aren't settled. A state at a charge of 0 isn't counted, since a carrier is bound less than in r²SCAN with its self-interaction taken out. If it is counted, then by DD-RSH-CAM's own states, at +1, 0, −1, −2 and −3, the metastable (+1/0) lies 0.19 eV below the conduction-band bottom."]}, "run_times": {"this_property": ["Our DFT code, r²SCAN DFPT permittivity and Born charges with their ground state (8 atoms, 5×5×5 k-mesh, further k-points of its own for the field's response): 14 s on 16 vCPUs (AMD EPYC).", "Our DFT code, RPA@r²SCAN dielectric matrix at one q-point with its ground state (8 atoms, 4 k-points, 660 empty bands, 150 eV screening cutoff): 9 s on 16 vCPUs (AMD EPYC).", "Our DFT code, DD-RSH-CAM single point (8 atoms, 4×4×4 k-mesh): 21 s on 16 vCPUs (AMD EPYC).", "Our DFT code, DD-RSH-CAM's screened stand-in single point with band energies (8 atoms, 4×4×4 k-mesh, bands at 2 k-points): 37 s on 16 vCPUs (AMD EPYC).", "Our DFT code, r²SCAN single point (8 atoms, 4×4×4 k-mesh): 5 s on 4 vCPUs (AMD EPYC).", "Our DFT code, HSE06 single point with band energies (8 atoms, 4×4×4 k-mesh, bands at 2 k-points): 28 s on 16 vCPUs (AMD EPYC).", "Our DFT code, r²SCAN single point with band energies (8 atoms, 5×5×5 k-mesh, bands at 4 k-points): 7 s on 4 vCPUs (AMD EPYC).", "Our DFT code, r²SCAN DFPT Γ-point phonons, permittivity and Born charges with their ground state (8 atoms, 5×5×5 k-mesh, further k-points of its own for the field's response): 27 s on 16 vCPUs (AMD EPYC).", "pydefect, finite-size charge corrections, 25 runs: 2 to 3 s each on 4 vCPUs, summing to 58 s.", "Its runs, timed or not, include those on the perfect crystal, and the semilocal search for the defect's structures."]}}